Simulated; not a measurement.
{"formula": "Gd2Tl", "space_group": "P6_3/mmc", "property": "Mössbauer parameters", "of": {"nucleus": "155Gd"}, "method": {"name": "r²SCAN", "program": "dft", "known_error": "In our tests its isomer shifts missed 17 measured ones by 0.02 mm/s on average, of a range of 0.7."}, "notes": ["The parameters are for atoms at rest. Velocities are for the γ ray of 86.5 keV. The coupling is eQVzz, for the ground level's tabulated quadrupole moment Q of +1270 mb (Stone, IAEA, INDC(NDS)-0833, 2021). A site's number counts its element's sites in the structure's order.", "The isomer shift is against a source in SmPd₃, from the density at the nucleus by a straight line that is fitted to the measured shifts of 17 sites. Thirteen of those sites are in closely related silicides, and none is in an oxide. In our tests on three metals, Vzz was 0.4 to 1.6 times the measured one.", "Spin–orbit coupling is left out, which can move the gradients at and beside Gd and Tl. In our tests it moved some heavy elements' by next to nothing, and Bi's in Bi₂Se₃ by over half.", "The gradients are those of the magnetic state, whose order, uneven filling of the orbitals or slight distortion can give a site a gradient or an asymmetry that the structure's symmetry forbids.", "Where the asymmetry is near 1, the signs and Vzz's axis say little.", "The remaining notes are on the crystal's structure and ground state.", "r²SCAN can choose the wrong magnetic order in a metal."], "caution": "The crystal's structure or ground state is in some doubt; see the notes after the results.", "values": {"sites": {"Gd1": {"isomer_shift_mm_per_s": 0.26, "quadrupole_coupling_mm_per_s": -1.04, "Vzz_1e21_V_per_m2": -2.36, "asymmetry": 0.91, "Vzz_axis": "towards a neighbouring Tl"}, "Gd2": {"isomer_shift_mm_per_s": 0.37, "quadrupole_coupling_mm_per_s": -2.99, "Vzz_1e21_V_per_m2": -6.8, "asymmetry": 0.08, "Vzz_axis": "at right angles to c"}}, "mean_isomer_shift_mm_per_s": 0.32}, "structure": {"cell": {"a": 5.457, "c": 6.757}, "sites": [["Gd", "2a", 0, 0, 0], ["Gd", "2c", "1/3", "2/3", 0.25], ["Tl", "2d", "1/3", "2/3", 0.75]], "relaxed_in": "r²SCAN", "starting_structure": "a measured one from the Crystallography Open Database"}, "ground_state": {"method": "r²SCAN", "program": "dft", "energy_above_hull_meV_per_atom": 0, "magnetic_order": "antiferromagnetic"}, "notes_on_the_results": {"notes": ["No hyperfine field is given, since in our tests at Eu and Gd its contact part was 3 to 8 times the whole measured field.", "The remaining notes are on the crystal's structure and ground state.", "In its magnetic order, a distortion strains the crystal by up to 1.0% and shifts atoms by up to 0.04 Å, which is averaged out in the structure that is given."]}, "run_times": {"this_property": ["r²SCAN single point with electric field gradients, 2 runs (12 atoms, spin-polarised): 49 s (280 k-points) and 62 s (540 k-points) on 16 vCPUs (AMD EPYC)."]}}